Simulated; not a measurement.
{"formula": "La3TiAs5", "space_group": "P6_3/mcm", "property": "phonon-limited electrical resistivity", "method": {"name": "An attempt at harmonic phonons and their coupling to the electrons by linear response in r²SCAN, without spin–orbit coupling", "program": "dft", "known_error": "In our tests, several metals that have been made had an imaginary phonon in PBEsol, and of the 48 that didn't, three had one in r²SCAN."}, "structure": {"cell": {"a": 9.021, "c": 5.969}, "sites": [["La", "6g", 0.3802, 0, 0.25], ["Ti", "2b", 0, 0, 0], ["As", "4d", "1/3", "2/3", 0], ["As", "6g", 0.7593, 0, 0.25]], "relaxed_in": "r²SCAN", "starting_structure": "a calculated one from the Open Quantum Materials Database"}, "values": {"resistivity_300K_microohm_cm": null}, "ground_state": {"method": "r²SCAN", "program": "dft", "energy_above_hull_meV_per_atom": 23, "magnetic_order": "none"}, "notes_on_the_results": {"notes": ["No value is given. In r²SCAN it has an imaginary harmonic phonon, of 6.0i meV at Γ. The crystal may distort, or be held by its atoms' own motion, or the functional may be wrong. In that phonon, As has 76% of the atoms' mean square displacement and La 24%. That displacement is 71% along c and 29% in the plane of a and b. Of the mean square motion between As and its nearest neighbours (La, As and Ti), 52% is along the bonds and the rest across them."]}, "run_times": {"this_property": ["r²SCAN single point (18 atoms, 36 k-points): 14 s on 4 vCPUs (AMD EPYC).", "r²SCAN single point (18 atoms, 324 k-points): 14 s on 16 vCPUs (AMD EPYC).", "r²SCAN relaxation (18 atoms, 112 k-points, 4 steps): 11 s on 16 vCPUs (AMD EPYC).", "r²SCAN DFPT electron–phonon coupling with its ground state, Boltzmann resistivity and Eliashberg equations, stopped early after an imaginary phonon (18 atoms, 6×6×6 k-mesh, 2×2×2 q-mesh): 7.8 min on 60 vCPUs (Intel Xeon).", "Together these used 8.0 vCPU-hours."]}}